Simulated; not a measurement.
{"formula": "UHSeI", "space_group": "R3m", "property": "electric field gradients and quadrupole couplings", "method": {"name": "r²SCAN+rVV10", "program": "dft", "known_error": "In our tests on 74 crystals, none a known magnet or with a U, 83 quadrupole couplings lay typically 10% from the measured ones, but small ones can be far off, and in four salts with nearly degenerate d orbitals Fe's Mössbauer splittings were mostly 1.6 to 3 times too large."}, "notes": ["The gradients are for atoms at rest. Vzz is the tensor's principal value of largest size. A coupling is the size of eQVzz/h, for the isotope's tabulated quadrupole moment Q (Stone, IAEA, INDC(NDS)-0833, 2021).", "Spin–orbit coupling is left out, which can move the gradients at and beside U and I. In our tests it moved some heavy elements' by next to nothing, and Bi's in Bi₂Se₃ by over half.", "The gradients are those of the magnetic state, whose order, uneven filling of the orbitals or slight distortion can give a site a gradient or an asymmetry that the structure's symmetry forbids. Where it makes a site's atoms differ, the largest is given. An NQR line leaves out the hyperfine field of that order, which would split it.", "Our tests had no ²H.", "The remaining notes are on the crystal's structure and ground state.", "A partly filled 5f shell has several states in r²SCAN, and a calculation can end in one that is up to 0.1 eV per atom above the lowest, with another gap and another ranking of the magnetic orders.", "The ground state's moments on uranium are the spins alone, without the orbital moments that spin–orbit coupling brings. The real moments on uranium, and their order, may be quite different, or they may vanish.", "r²SCAN puts the filled 5f levels of uranium too high and the empty ones too low, so the real gap may be much wider than r²SCAN's.", "r²SCAN+rVV10 can choose the wrong magnetic order, or give one to a crystal that really has none."], "structure": {"cell": {"a": 3.921, "c": 21.504}, "sites": [["U", "3a", 0, 0, 0], ["H", "3a", 0, 0, 0.3403], ["Se", "3a", 0, 0, 0.5866], ["I", "3a", 0, 0, 0.7691]], "relaxed_in": "r²SCAN+rVV10", "starting_structure": "a calculated one from the Alexandria database"}, "values": {"sites": {"U": {"Vzz_1e21_V_per_m2": null}, "H": {"Vzz_1e21_V_per_m2": -0.48, "asymmetry": 0.0, "isotope": "2H", "quadrupole_coupling_size_MHz": 0.033, "highest_NQR_line_MHz": 0.025}, "Se": {"Vzz_1e21_V_per_m2": -0.72, "asymmetry": 0.0}, "I": {"Vzz_1e21_V_per_m2": 3.0, "asymmetry": 0.0, "Vzz_axis": "along c", "isotope": "127I", "quadrupole_coupling_size_MHz": 49.9, "highest_NQR_line_MHz": 15.0}}}, "ground_state": {"method": "r²SCAN+rVV10", "program": "dft", "energy_above_hull_meV_per_atom": 48, "magnetic_order": "ferromagnetic"}, "notes_on_the_results": {"notes": ["In 10²¹ V/m², Vzz comes out as +19.1 (asymmetry 0.00) at U. That isn't given as a value, since the f shell may be partly filled, and this calculation can't be relied on for which of its orbitals are filled.", "By Löwdin's projections, I's p orbital along the axis of Vzz holds 1.65 electrons, and the two across it 1.67 each on average. These counts move charge from anions to cations, so they compare only between sites with like neighbours, and to about 0.03 electron. In our tests an imbalance of under 0.2 electron followed the gradient poorly."]}, "run_times": {"this_property": ["r²SCAN+rVV10 single point with electric field gradients (4 atoms, 512 k-points, spin-polarised): 64 s on 4 vCPUs (Intel Xeon).", "r²SCAN+rVV10 single point (4 atoms, 512 k-points, spin-polarised): 62 s on 4 vCPUs (Intel Xeon).", "Together these used 8.4 vCPU-minutes."]}}